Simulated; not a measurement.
{"formula": "C4H7AgN2O3", "space_group": "C222_1", "property": "relaxed structure and formation energy", "method": {"name": "r²SCAN+rVV10", "program": "dft", "known_error": "On molecular and organic crystals with hydrogen in our tests, none with a Hubbard U, it put 14 formation energies 0.1 eV per atom below their measured enthalpies, and made volumes 5% too small, on average. Its competing phases and elements may have used any of our builds. Put on one zero, their energies agreed within 0.13 meV per atom in nine of ten, but about one magnetic run in fifty ended in another state."}, "notes": ["The hull is built from a list of measured and predicted phases of these elements, in the same method. Most of those were relaxed by a learned potential and then loosely by DFT, which in a few left the potential's cell as it was.", "In our tests the cohesive energies of 22 transition metals missed by 0.4 eV per atom on average, and a compound carries its elements' errors in proportion.", "The formation energy leaves out zero-point energy, which matters with so much hydrogen, and in our tests those of compounds rich in N–H bonds lay 0.06 to 0.19 eV per atom below their measured enthalpies.", "An organic compound can lie far above the hull and still keep, since its bonds change only over high barriers.", "The groups are judged by their atoms' distances, and leave out bonds to metals.", "A label such as C1 counts that element's sites, in the structure's order.", "The formation energy is relative to fcc Ag, graphite, O₂ molecules, N₂ molecules and H₂ molecules.", "Our list of phases has no other structure of this formula, so none was compared.", "r²SCAN+rVV10 puts Cu's and Ag's filled d levels too high, so such a compound's gap is typically 0.6 to 1.1 eV too narrow, and can close."], "values": {"formation_energy_eV_per_atom": -0.485, "energy_above_hull_meV_per_atom": 153, "cohesive_energy_eV_per_atom": 4.51, "band_gap_eV": 3.81, "gap_is_direct": false, "least_direct_gap_eV": 3.83, "density_g_per_cm3": 2.63, "volume_Å3_per_atom": 8.88, "magnetic_order": "none", "covalent_groups_of_non_metals_per_formula_unit": {"C4H7N2O3": 1}, "dimensions_of_bonding": 1, "is_polar": false, "nearest_neighbours_Å": {"N–H": 1.01, "C–H": 1.09, "C–O": 1.24, "Ag–O": 2.1}, "neighbours": {"Ag": "2 O at 2.10 and 2.81 Å, 1 N at 2.13 Å and 1 Ag at 3.10 Å [AgO₂N, with angles of 88, 101 and 165°; 2 more O at 3.14 to 3.24 Å]", "C1": "2 O at 1.24 and 1.28 Å (126° apart) and 1 C at 1.53 Å", "C2": "1 O at 1.24 Å, 1 N at 1.33 Å (O–C–N 123°) and 1 C at 1.51 Å", "C3": "1 H at 1.10 Å, 1 N at 1.46 Å and 2 C at 1.52 and 1.53 Å", "C4": "2 H at 1.09 and 1.10 Å (107° apart) and 2 C at 1.51 and 1.52 Å (C–C–C 113°)", "O1": "1 C at 1.24 Å and 1 Ag at 2.81 Å (C–O–Ag 125°)", "O2": "1 C at 1.28 Å and 1 Ag at 2.10 Å (C–O–Ag 119°)", "O3": "1 C at 1.24 Å", "N1": "2 H at 1.02 Å (103° apart), 1 C at 1.46 Å and 1 Ag at 2.13 Å (C–N–Ag 119°)", "N2": "2 H at 1.01 and 1.02 Å (117° apart) and 1 C at 1.33 Å", "H1, H2 and H5": "1 C at 1.09 to 1.10 Å", "H3 and H4": "1 N at 1.02 Å, facing 1 O at 2.00 to 2.08 Å (N–H···O 134 to 142°)", "H6": "1 N at 1.01 Å, facing 1 O at 2.41 Å (N–H···O 120°)", "H7": "1 N at 1.02 Å, facing 1 O at 1.82 Å (N–H···O 169°)"}, "shortest_distances_of_other_pairs_Å": {"Ag–C": 2.95}, "lowest_mixture_of_other_formulas": [{"formula": "NH4CH2O2N", "space_group": "Ibam", "share_of_atoms": 0.485, "formation_energy_eV_per_atom": -0.731, "structure_is_from": "the Materials Project"}, {"formula": "NH4HCO3", "space_group": "Pccn", "share_of_atoms": 0.294, "formation_energy_eV_per_atom": -0.965, "structure_is_from": "the Materials Project"}, {"formula": "C", "share_of_atoms": 0.162}, {"formula": "Ag", "share_of_atoms": 0.059}], "energy_above_that_mixture_meV_per_atom": 153}, "measured": ["Measured at 296 K: a = 7.422 Å, b = 8.011 Å and c = 21.526 Å (Nomiya and Yokoyama, Journal of the Chemical Society, Dalton Transactions, 2002; COD 7011505). The relaxed volume is 5.7% smaller. In the measured cell, the relaxed fractional coordinates put every atom but H within 0.24 Å of its measured place, and every H within 0.39 Å. A measured place of H is often rough, above all where it was found with X-rays, which hardly see H and put it too near the atom that it is bonded to.", "Measured: volume 9.41 Å³/atom (296 K, diffraction)."], "structure": {"cell": {"a": 7.411, "b": 7.745, "c": 21.034}, "sites": [["Ag", "8c", 0.1105, 0.038, 0.4276], ["C", "8c", 0.0059, 0.4245, 0.5746], ["C", "8c", 0.1918, 0.4244, 0.7036], ["C", "8c", 0.195, 0.4975, 0.5868], ["C", "8c", 0.2211, 0.4367, 0.3459], ["O", "8c", 0.0136, 0.2946, 0.9592], ["O", "8c", 0.1214, 0.5148, 0.9012], ["O", "8c", 0.1294, 0.2814, 0.6884], ["N", "8c", 0.162, 0.1242, 0.0695], ["N", "8c", 0.233, 0.4667, 0.7633], ["H", "8c", 0.1232, 0.3339, 0.3365], ["H", "8c", 0.144, 0.1197, 0.8407], ["H", "8c", 0.1698, 0.2309, 0.098], ["H", "8c", 0.1807, 0.1735, 0.025], ["H", "8c", 0.2048, 0.3892, 0.4442], ["H", "8c", 0.19, 0.39, 0.7991], ["H", "8c", 0.2162, 0.0852, 0.7247]], "relaxed_in": "r²SCAN+rVV10", "before_relaxation": {"source": "a measured one from the Crystallography Open Database", "space_group": "C222_1", "cell": {"a": 7.422, "b": 8.011, "c": 21.526}, "sites": [["Ag", "8c", 0.1201, 0.0635, 0.4238], ["C", "8c", 0.0151, 0.4033, 0.5763], ["C", "8c", 0.2016, 0.4043, 0.7034], ["C", "8c", 0.2066, 0.4734, 0.5885], ["C", "8c", 0.229, 0.4634, 0.3458], ["O", "8c", 0.0039, 0.2762, 0.9554], ["O", "8c", 0.1108, 0.4935, 0.9011], ["O", "8c", 0.1461, 0.2631, 0.6891], ["N", "8c", 0.1526, 0.1454, 0.0714], ["N", "8c", 0.2346, 0.4493, 0.7618], ["H", "8c", 0.1418, 0.3764, 0.3387], ["H", "8c", 0.1538, 0.0838, 0.8414], ["H", "8c", 0.1627, 0.2414, 0.0971], ["H", "8c", 0.1681, 0.1775, 0.0291], ["H", "8c", 0.2204, 0.4324, 0.4386], ["H", "8c", 0.2227, 0.3713, 0.7944], ["H", "8c", 0.2276, 0.0606, 0.7298]]}}, "notes_on_the_results": {"notes": ["DFT reaches this structure both by itself and after a learned potential has taken the relaxation's first steps. No distortion of lower symmetry was looked for, except any that an order of spins or orbitals brings, so the crystal may be unstable against one.", "Its volume ends 6% smaller than in the measured structure from which it began. The calculation leaves out thermal and zero-point expansion.", "The strongest bonds, judged by their lengths, form chains, and the shortest contact between those is O–H at 1.82 Å. Between atoms other than H it is Ag–O at 2.81 Å.", "No moments survive from a start with parallel spins.", "The band gap is indirect, from Γ to a point near k = (0.2, 0, 0). At their nearest, the two edges' k-points lie 0.17 Å⁻¹ apart. The least direct gap lies at Γ. Here k is in the reciprocal axes of the conventional cell."]}, "run_times": {"relaxation_and_ground_state": ["The learned potential PET-MAD, first guess at the structure, which DFT may not use (68 atoms): 30 s on 4 vCPUs (AMD EPYC).", "r²SCAN+rVV10 single point, 2 runs (68 atoms, 18 k-points, spin-polarised): 23 to 31 s each on 16 vCPUs (AMD EPYC).", "r²SCAN+rVV10 relaxation, 4 runs (68 atoms): from 23 s (15 k-points, 6 steps) to 51 s (18 k-points, 12 steps) on 16 vCPUs (AMD EPYC), summing to 2.2 min.", "r²SCAN+rVV10 single point with band energies, 2 runs (68 atoms, 18 k-points): 20 s (bands at 17 k-points) and 34 s (bands at 49 k-points) on 16 vCPUs (AMD EPYC).", "Together these used 66 vCPU-minutes."]}}